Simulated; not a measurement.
{"formula": "Mg6Ge2Si", "space_group": "Immm", "property": "surface energy and band edges", "of": {"face": "(0 0 1)", "termination": "half a plane of Mg2Si, with Mg2Ge at 2.24 Å beneath it as cut"}, "method": {"name": "r²SCAN on a slab, with HSE06 for the band edges that are marked so", "program": "dft", "known_error": "In our tests on ten faces, ionisation energies were on average 0.4 eV off in HSE06 and 0.8 in r²SCAN, and up to 1.1 and 1.7 too low (MgO), and seven faces' affinities 0.3 and 0.4 eV off on average, and up to 0.9 and 1.2; the surface energy is untested."}, "notes": ["The cut leaves half of one plane on each side, and a face that ends in a whole plane can have very different values.", "The cut breaks 7.0 Mg–Ge (2.76 Å) and 7.0 Mg–Si (2.75 Å) bonds per nm², besides 17.5 Mg–Mg (3.17 to 3.19 Å) contacts, for the two new faces together.", "The slab is bare and stoichiometric. A learned potential (PET-OMat) chose its cut and starting positions, from which r²SCAN relaxed it, with its middle held. A reconstruction may have been missed."], "caution": "The crystal's structure or ground state is in some doubt; see the notes after the results.", "values": {"surface_energy_J_per_m2": 0.85, "ionisation_energy_eV": 3.78, "electron_affinity_eV": 3.35, "ionisation_energy_hse06_eV": 3.87, "electron_affinity_hse06_eV": 3.35, "gap_at_face_eV": 0.43, "tensile_surface_stress_averaged_over_directions_N_per_m": 0.4, "outer_atoms_move_out_from_slab_middle_A": {"Mg": -0.12, "Si": 0.02}}, "structure": {"cell": {"a": 4.495, "b": 6.357, "c": 13.485}, "sites": [["Mg", "4g", 0, 0.2509, 0], ["Mg", "8l", 0, 0.2495, 0.3338], ["Ge", "4i", 0, 0, 0.1667], ["Si", "2c", 0.5, 0.5, 0]], "relaxed_in": "r²SCAN", "starting_structure": "a calculated one from the Materials Project", "slab": {"atoms": 54, "thickness_A": 20.2, "surface_cell": {"a": 4.5, "b": 12.71, "gamma": 90.0}}}, "ground_state": {"method": "r²SCAN", "program": "dft", "energy_above_hull_meV_per_atom": 0, "magnetic_order": "none"}, "notes_on_the_results": {"notes": ["Another cut of this face gives 0.88 J/m².", "The remaining notes are on the crystal's structure and ground state.", "In r²SCAN, a gap as narrow as this crystal's is often half the real one, or less."]}, "run_times": {"this_property": ["The learned potential PET-OMat, first guess at the structure, which DFT may not use (9 atoms): 9 s on 4 vCPUs (Intel Xeon).", "The learned potential PET-OMat, screening and relaxations of candidate slabs, 3 runs (at most 128 atoms): from 37 s (1 face) to 3.4 min (14 faces) on 16 vCPUs, summing to 4.8 min.", "r²SCAN relaxation in a fixed cell, 2 runs (27 atoms, cell with vacuum, 4 steps): 27 s (10 k-points) and 38 s (9 k-points) on 4 vCPUs (Intel Xeon 6975P-C).", "r²SCAN single point, 5 runs: from 10 s (9 atoms, 160 k-points) to 42 s (27 atoms, 16 k-points, cell with vacuum) on 4 vCPUs (Intel Xeon), summing to 2.0 min.", "r²SCAN relaxation in a fixed cell, 6 runs (cell with vacuum): from 10 s (18 atoms, 20 k-points, 4 steps) to 31 s (54 atoms, 10 k-points, 4 steps) on 16 vCPUs (AMD EPYC), summing to 2.1 min.", "r²SCAN single point, 6 runs: from 9 s (18 atoms, 105 k-points) to 27 s (45 atoms, 21 k-points, cell with vacuum) on 16 vCPUs (AMD EPYC), summing to 1.7 min.", "r²SCAN single point, 5 runs (cell with vacuum): from 9 s (18 atoms, 12 k-points) to 24 s (36 atoms, 8 k-points) on 4 vCPUs (AMD EPYC), summing to 92 s.", "r²SCAN single point with band energies, 4 runs (cell with vacuum): from 18 s (27 atoms, 35 k-points, bands at 26 k-points) to 52 s (54 atoms, 21 k-points, bands at 21 k-points) on 16 vCPUs (AMD EPYC), summing to 2.7 min.", "r²SCAN single point with band energies, 2 runs (9 atoms, bands at 1 k-point): 7 s (72 k-points) and 8 s (135 k-points) on 4 vCPUs (AMD EPYC).", "HSE06 single point with band energies (9 atoms, 72 k-points, bands at 2 k-points): 11 s on 16 vCPUs (AMD EPYC).", "HSE06 single point, 4 runs (cell with vacuum): from 20 s (18 atoms, 12 k-points) to 78 s (36 atoms, 8 k-points) on 16 vCPUs (AMD EPYC), summing to 3.6 min.", "Together these used 4.3 vCPU-hours.", "These runs were for 4 cuts of its faces together."]}}